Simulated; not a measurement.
{"formula": "Cu4O(AsO4)2", "space_group": "Pnma", "property": "magnetic ground state among collinear orders", "method": {"name": "r²SCAN+U (U = 3 eV on Cu)", "program": "dft", "known_error": "It can choose the wrong order, or give one to a crystal that really has none, and on three antiferromagnets of divalent Cu in our tests, r²SCAN with a U made the strongest coupling 1.3 to 1.9 times the measured one. Its competing phases and elements may have used any of our builds. Put on one zero, their energies agreed within 0.13 meV per atom in nine of ten, but about one magnetic run in fifty ended in another state."}, "notes": ["The moments are spins alone, and a site's is that within a sphere whose radius is about 0.4 of its atom's shortest bond.", "A label such as Cu1 counts that element's sites, in the structure's order.", "In our tests on ten oxides and oxychlorides of divalent Cu, the gap in r²SCAN with a U missed measured ones by 0.4 eV on average, and was from 1.0 too narrow to 0.4 too wide."], "caution": "Some of these results are doubtful; see the notes after them.", "values": {"magnetic_order": "antiferromagnetic", "kind_of_order_is_decided_in_this_method": true, "net_moment_μB_per_formula_unit": 0.0, "site_moments_μB": {"Cu1": [0.73, -0.73], "Cu2": [0.72, -0.72], "Cu3": [0.7, -0.7], "O1": [0.07, -0.07], "O2": [0.06, -0.06], "O6": [0.05, -0.05], "O7": [0.06, -0.06, 0.0]}, "list_of_orders": [{"order": "the ground state's order (spins opposed in half of the Cu1–Cu3 pairs at 2.95 Å, all of the Cu1–Cu2 pairs at 3.02 Å, none of the Cu3–Cu3 pairs at 3.12 Å and half of the Cu1–Cu1 pairs at 4.17 Å)", "energy_meV_per_magnetic_atom": -11.9}, {"order": "spins opposed in half of the Cu1–Cu3 pairs at 2.95 Å, all of the Cu1–Cu2 pairs at 3.02 Å, all of the Cu3–Cu3 pairs at 3.12 Å and all of the Cu1–Cu1 pairs at 4.17 Å", "energy_meV_per_magnetic_atom": -10.8}, {"order": "spins opposed in half of the Cu1–Cu3 pairs at 2.95 Å, half of the Cu1–Cu2 pairs at 3.02 Å, all of the Cu3–Cu3 pairs at 3.12 Å and all of the Cu1–Cu1 pairs at 4.17 Å", "energy_meV_per_magnetic_atom": -10.6}, {"order": "spins opposed in all of the Cu1–Cu3 pairs at 2.95 Å, none of the Cu1–Cu2 pairs at 3.02 Å, all of the Cu3–Cu3 pairs at 3.12 Å and half of the Cu1–Cu1 pairs at 4.17 Å", "energy_meV_per_magnetic_atom": -8.3}, {"order": "parallel spins", "energy_meV_per_magnetic_atom": 0}]}, "structure": {"cell": {"a": 8.265, "b": 6.382, "c": 13.923}, "sites": [["Cu", "4c", 0.0814, 0.25, 0.0847], ["Cu", "4c", 0.3646, 0.25, 0.9461], ["Cu", "8d", 0.1445, 0.0064, 0.6543], ["As", "4c", 0.1594, 0.25, 0.414], ["As", "4c", 0.4999, 0.25, 0.6572], ["O", "4c", 0.0979, 0.25, 0.5314], ["O", "4c", 0.1116, 0.25, 0.7395], ["O", "4c", 0.1305, 0.25, 0.9361], ["O", "4c", 0.3124, 0.25, 0.0872], ["O", "4c", 0.3571, 0.25, 0.4014], ["O", "8d", 0.0888, 0.0265, 0.3614], ["O", "8d", 0.1181, 0.5348, 0.1506]], "relaxed_in": "r²SCAN+U (U = 3 eV on Cu)", "starting_structure": "a measured one from the Crystallography Open Database"}, "ground_state": {"method": "r²SCAN+U", "program": "dft", "energy_above_hull_meV_per_atom": 8}, "notes_on_the_results": {"notes": ["By their coarse meshes of k-points, the list's energies can be several meV off.", "Spins are opposed in half of the Cu1–Cu3 pairs at 2.96 Å and in all of the Cu1–Cu2 pairs at 3.03 Å.", "This is the lowest state found from 88 collinear starts. The list's distances and energies, per Cu, are from rougher runs with fewer k-points, on the structure relaxed from parallel spins. With the two compared states relaxed and with the full k-points, this state lies 12.6 meV per Cu below parallel spins. The list leaves out further states, from −10.6 up.", "In its magnetic order, a distortion shifts atoms by up to 0.02 Å, which is averaged out in the structure that is given.", "The electrons with a U may settle in several states, and this is the lowest that a search found in this cell."]}}